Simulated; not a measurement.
{"formula": "CoFeCr4S8", "space_group": "F-43m", "property": "band gap", "method": {"name": "HSE06, without phonons or spin–orbit coupling", "program": "dft", "known_error": "In our tests on 44 magnetic insulators of 3d metals, HSE06 missed the measured gap, mostly an edge of absorption, by 0.7 eV on average, and was usually too wide."}, "notes": ["The least direct gap is taken within one spin.", "HSE06 can open a false gap in a magnetic chalcogenide, pnictide or intermetallic compound of V, Cr, Fe, Co or Ni that is really a metal, or make a real gap far too wide: in one of our tests three times the measured one.", "The remaining notes are on the crystal's structure and ground state.", "r²SCAN's large moments can open a gap in a chalcogenide or pnictide of Fe, Co or Ni that is really a metal, as FeSe is, though a real gap may also be over twice as wide.", "r²SCAN can choose the wrong magnetic order, or give one to a crystal that really has none."], "values": {"band_gap_eV": 1.61, "gap_type": "between opposite spins", "valence_top_at": "Γ", "conduction_bottom_at": "X", "least_direct_gap_eV": 1.94, "least_direct_gap_at": "Γ"}, "structure": {"cell": {"a": 9.939}, "sites": [["Co", "4a", 0, 0, 0], ["Fe", "4c", 0.25, 0.25, 0.25], ["Cr", "16e", 0.6251, 0.6251, 0.6251], ["S", "16e", 0.3839, 0.3839, 0.3839], ["S", "16e", 0.8669, 0.8669, 0.8669]], "relaxed_in": "r²SCAN", "starting_structure": "a calculated one from the Alexandria database"}, "ground_state": {"method": "r²SCAN", "program": "dft", "energy_above_hull_meV_per_atom": null, "band_gap_eV": 0.28, "magnetic_order": "ferrimagnetic"}, "notes_on_the_results": {"notes": ["The valence top is in the minority spin, and the conduction bottom in the other.", "The ground state has less symmetry than the structure that is given, so an edge may lie at only some of the k-points that this structure makes equivalent.", "The remaining notes are on the crystal's structure and ground state.", "The d electrons can settle in several states here, and a plain start needn't reach the lowest. So after a first relaxation and search of the magnetic orders, the DFT code searched for it, on coarse settings and with no symmetry imposed. The r²SCAN structure and order were then found again, starting from that search's orbitals, which may have less symmetry than the structure that is given. A lower state may still exist, as in a larger cell. The crystal isn't compared with competing phases, since their orbitals weren't searched in that way."]}, "run_times": {"this_property": ["HSE06 single point with band energies, 3 runs (14 atoms, 3×3×3 k-mesh, bands at 7 k-points, spin-polarised): 2.7 to 4.4 min each on 16 vCPUs (Intel Xeon), summing to 11 min.", "PBEsol+U single point, 2 runs (14 atoms, 2×2×2 k-mesh, spin-polarised): 14 to 34 s each on 4 vCPUs (Intel Xeon).", "PBEsol+U single point (14 atoms, 2×2×2 k-mesh, spin-polarised): 4 s on 16 vCPUs (Intel Xeon).", "PBEsol+U search for the lowest filling of the orbitals (14 atoms, 2×2×2 k-mesh, spin-polarised, light settings): 1.7 min on 4 vCPUs (Intel Xeon).", "Together these used 3.1 vCPU-hours."]}}